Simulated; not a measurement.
{"material": "monolayer PdSe₂ on TiS₂", "family": "contacts to monolayer semiconductors", "design": {"channel": "PdSe2", "contact": "TiS2", "face": null}, "system": "monolayer PdSe₂ on TiS₂", "channel": "PdSe₂", "contact": "TiS₂", "contact_structure": "1T", "contact_face": "(0001)", "method": "One unstrained sheet on a slab of the contact, relaxed in r²SCAN+rVV10 by our DFT code, with 0.1 eV of Gaussian smearing, from a structure that the learned potential PET-MAD had chosen and relaxed. The free sheet's HSE06 band edges, with spin–orbit shifts from r²SCAN in VASP, are placed by the electrostatic potential at the sheet's innermost atoms. The values are the cells' weighted mean.", "check_against_measurements": {"summary": "Against published spectra of 18 monolayers on clean conductors (such as those of Bruix et al.), hole barriers were 0.20 eV off (root mean square, and 0.64 at worst), and the change from one channel to another 0.13 eV off, while three monolayer transistors' electron barriers (Xing et al. and Liu et al.) were 0.16 to 0.63 eV under the calculated ones. The change from one contact to another is much less sure: in those spectra it was 0.23 eV off, no better than predicting no change (0.20), and in devices, mostly of thicker flakes that were calculated as one sheet, it was 0.34 eV off against 0.42, a gain that rests on one laboratory's series, with only 5 of 14 large calculated changes measured at half their size or more. One more measured contact gave no result, as its relaxation didn't settle. A later comparison, with one spectrum each of MoSSe, WSSe, PtTe₂, phosphorene, arsenene and PbI₂ (such as that of Sakano et al.), was worse: their hole barriers were 0.38 eV off (0.73 for phosphorene), and a change of channel 0.41 eV, against 0.73 for predicting none. Beyond those, only the dichalcogenides of Mo and W, PtSe₂, InSe and GaSe were compared. The other properties, the metallic compounds and most of the other contacts weren't.", "properties": {"electron barrier": {"bar": "missed, with an error of 0.23 eV in a change of contact in spectra, against 0.20 for predicting no change, though it met the bar in devices and, over all the spectra, for a change of channel", "least_change_taken_as_resolved": "0.45 eV"}, "hole barrier": {"bar": "missed, with an error of 0.23 eV in a change of contact in spectra, against 0.20 for predicting no change, though it met the bar in devices and, over all the spectra, for a change of channel", "least_change_taken_as_resolved": "0.45 eV"}}, "failed": {"a barrier's change between two contacts, against spectra": "an error in a change of 0.23 eV, against a bar of 0.40 and 0.20 for predicting no change, though it beat that against devices"}}, "limits": "This is an ideal, clean and static contact to an undoped sheet, unlike a metal that is evaporated straight onto one. The free sheet's edges are moved rigidly, which leaves out the contact's screening of the gap and the mixing of their states. Barriers read from transistors can be far lower. Only pure Fe, Co and Ni have spin, and no charge density wave is looked for, though a contact's free top layer can relax into one. The sheet can shift one thin slab's work function by up to about 0.3 eV.", "definitions": "The electron barrier is the sheet's conduction edge less the Fermi level, and the hole barrier the Fermi level less its valence edge. The spacing is between the two facing planes of atoms. The work of separation parts the two without letting either relax.", "free_sheet": {"structure": "pentagonal", "lattice_A": [5.642, 5.847], "ionisation_energy_eV": 5.971, "electron_affinity_eV": 3.726}, "values": {"electron_barrier_eV": 1.761, "hole_barrier_eV": 0.484, "work_function_of_slab_underside_eV": 5.94, "vacuum_level_change_on_adding_sheet_eV": -0.425, "rigid_work_of_separation_J_per_m2": 0.294, "spacing_between_outer_planes_A": 3.008}, "cells": [{"contact_thickness": "2 layers", "contact_strains": [-0.0075, -0.0102], "area_A2": 98.95, "weight": 0.572, "values": {"electron_barrier_eV": 1.762, "hole_barrier_eV": 0.483, "work_function_of_slab_underside_eV": 5.943, "vacuum_level_change_on_adding_sheet_eV": -0.427, "rigid_work_of_separation_J_per_m2": 0.298, "spacing_between_outer_planes_A": 3.008}, "largest_force_eV_per_A": 0.012, "structure_from_learned_potential": {"cell_A": [[0.0, 5.847, 0.0], [-16.925, 0.0, 0.0], [0.0, 0.0, 27.467]], "symbols": ["Se", "Se", "Pd", "Pd", "Se", "Se", "Se", "Se", "Pd", "Pd", "Se", "Se", "Se", "Se", "Pd", "Pd", "Se", "Se", "S", "S", "S", "S", "S", "S", "S", "S", "S", "S", "Ti", "Ti", "Ti", "Ti", "Ti", "Ti", "Ti", "Ti", "Ti", "Ti", "S", "S", "S", "S", "S", "S", "S", "S", "S", "S", "S", "S", "S", "S", "S", "S", "S", "S", "S", "S", "Ti", "Ti", "Ti", "Ti", "Ti", "Ti", "Ti", "Ti", "Ti", "Ti", "S", "S", "S", "S", "S", "S", "S", "S", "S", "S"], "positions_A": [[-26.812, 6.193, 20.457], [-25.185, 9.116, 20.448], [-24.598, 6.881, 19.659], [-21.778, 9.809, 19.657], [-24.007, 10.48, 18.906], [-22.367, 7.554, 18.922], [-21.185, 6.192, 20.458], [-19.564, 9.131, 20.455], [-18.959, 6.894, 19.692], [-16.134, 9.816, 19.695], [-18.353, 10.504, 18.946], [-16.736, 7.577, 18.957], [-15.529, 6.204, 20.466], [-13.909, 9.12, 20.467], [-13.312, 6.888, 19.677], [-10.487, 9.804, 19.679], [-12.716, 10.485, 18.946], [-11.084, 7.56, 18.93], [-1.67, 2.923, 15.903], [0.02, 0.001, 15.904], [-5.058, 2.947, 15.872], [-3.369, 0.007, 15.902], [-8.438, 2.931, 15.893], [-6.743, 0.018, 15.869], [-11.818, 2.937, 15.885], [-10.123, 0.006, 15.895], [-15.202, 2.935, 15.91], [-13.511, 0.023, 15.891], [-3.356, 1.953, 14.471], [-1.665, 4.883, 14.474], [-6.748, 1.968, 14.447], [-5.042, 4.889, 14.444], [-10.123, 1.959, 14.461], [-8.437, 4.88, 14.459], [-13.517, 1.967, 14.463], [-11.813, 4.894, 14.465], [0.027, 1.964, 14.48], [-15.201, 4.883, 14.481], [-1.664, 0.982, 13.052], [0.026, 3.906, 13.056], [-5.046, 0.991, 13.032], [-3.351, 3.906, 13.041], [-8.442, 0.985, 13.033], [-6.75, 3.912, 13.028], [-11.824, 0.988, 13.041], [-10.134, 3.909, 13.038], [-15.213, 0.986, 13.053], [-13.52, 3.915, 13.047], [-1.692, 2.923, 9.85], [0.0, 0.0, 9.85], [-5.077, 2.923, 9.85], [-3.385, 0.0, 9.85], [-8.462, 2.923, 9.85], [-6.77, 0.0, 9.85], [-11.847, 2.923, 9.85], [-10.155, 0.0, 9.85], [-15.232, 2.923, 9.85], [-13.54, 0.0, 9.85], [-3.385, 1.949, 8.426], [-1.692, 4.872, 8.426], [-6.77, 1.949, 8.426], [-5.077, 4.872, 8.426], [-10.155, 1.949, 8.426], [-8.462, 4.872, 8.426], [-13.54, 1.949, 8.426], [-11.847, 4.872, 8.426], [0.0, 1.949, 8.426], [-15.232, 4.872, 8.426], [-1.692, 0.974, 7.0], [0.0, 3.898, 7.0], [-5.077, 0.974, 7.0], [-3.385, 3.898, 7.0], [-8.462, 0.974, 7.0], [-6.77, 3.898, 7.0], [-11.847, 0.974, 7.0], [-10.155, 3.898, 7.0], [-15.232, 0.974, 7.0], [-13.54, 3.898, 7.0]]}, "structure_after_dft": {"cell_A": [[0.0, 5.847, 0.0], [-16.925, 0.0, 0.0], [0.0, 0.0, 27.467]], "symbols": ["Se", "Se", "Pd", "Pd", "Se", "Se", "Se", "Se", "Pd", "Pd", "Se", "Se", "Se", "Se", "Pd", "Pd", "Se", "Se", "S", "S", "S", "S", "S", "S", "S", "S", "S", "S", "Ti", "Ti", "Ti", "Ti", "Ti", "Ti", "Ti", "Ti", "Ti", "Ti", "S", "S", "S", "S", "S", "S", "S", "S", "S", "S", "S", "S", "S", "S", "S", "S", "S", "S", "S", "S", "Ti", "Ti", "Ti", "Ti", "Ti", "Ti", "Ti", "Ti", "Ti", "Ti", "S", "S", "S", "S", "S", "S", "S", "S", "S", "S"], "positions_A": [[-26.806, 6.132, 20.29], [-25.203, 9.048, 20.289], [-24.599, 6.826, 19.508], [-21.769, 9.756, 19.531], [-23.991, 10.435, 18.773], [-22.365, 7.514, 18.792], [-21.172, 6.132, 20.322], [-19.566, 9.074, 20.325], [-18.958, 6.849, 19.559], [-16.127, 9.777, 19.575], [-18.342, 10.469, 18.824], [-16.735, 7.548, 18.837], [-15.525, 6.154, 20.348], [-13.916, 9.067, 20.347], [-13.32, 6.844, 19.558], [-10.49, 9.755, 19.52], [-12.724, 10.451, 18.819], [-11.105, 7.524, 18.785], [-1.678, 2.935, 15.805], [0.011, 0.014, 15.802], [-5.067, 2.96, 15.782], [-3.378, 0.024, 15.811], [-8.448, 2.947, 15.802], [-6.756, 0.035, 15.778], [-11.828, 2.95, 15.786], [-10.138, 0.02, 15.8], [-15.21, 2.948, 15.809], [-13.524, 0.032, 15.792], [-3.377, 1.971, 14.383], [-1.675, 4.895, 14.381], [-6.764, 1.982, 14.362], [-5.055, 4.904, 14.362], [-10.142, 1.974, 14.371], [-8.444, 4.897, 14.372], [-13.533, 1.976, 14.369], [-11.823, 4.901, 14.37], [0.009, 1.972, 14.382], [-15.21, 4.893, 14.384], [-1.675, 0.995, 12.967], [0.011, 3.919, 12.969], [-5.056, 1.006, 12.955], [-3.366, 3.922, 12.962], [-8.448, 1.002, 12.953], [-6.761, 3.93, 12.952], [-11.83, 1.003, 12.958], [-10.143, 3.923, 12.955], [-15.222, 0.997, 12.966], [-13.53, 3.925, 12.96], [-1.692, 2.923, 10.015], [0.0, 0.0, 10.015], [-5.077, 2.923, 10.015], [-3.385, 0.0, 10.015], [-8.462, 2.923, 10.015], [-6.77, 0.0, 10.015], [-11.847, 2.923, 10.015], [-10.155, 0.0, 10.015], [-15.232, 2.923, 10.015], [-13.54, 0.0, 10.015], [-3.385, 1.949, 8.598], [-1.692, 4.872, 8.598], [-6.77, 1.949, 8.598], [-5.077, 4.872, 8.598], [-10.155, 1.949, 8.598], [-8.462, 4.872, 8.598], [-13.54, 1.949, 8.598], [-11.847, 4.872, 8.598], [0.0, 1.949, 8.598], [-15.232, 4.872, 8.598], [-1.692, 0.974, 7.179], [0.0, 3.898, 7.179], [-5.077, 0.974, 7.179], [-3.385, 3.898, 7.179], [-8.462, 0.974, 7.179], [-6.77, 3.898, 7.179], [-11.847, 0.974, 7.179], [-10.155, 3.898, 7.179], [-15.232, 0.974, 7.179], [-13.54, 3.898, 7.179]]}}, {"contact_thickness": "2 layers", "contact_strains": [0.0339, -0.0102], "area_A2": 164.92, "weight": 0.428, "values": {"electron_barrier_eV": 1.76, "hole_barrier_eV": 0.485, "work_function_of_slab_underside_eV": 5.937, "vacuum_level_change_on_adding_sheet_eV": -0.424, "rigid_work_of_separation_J_per_m2": 0.29, "spacing_between_outer_planes_A": 3.006}, "largest_force_eV_per_A": 0.007, "structure_from_learned_potential": {"cell_A": [[0.0, 5.847, 0.0], [-28.208, 0.0, 0.0], [0.0, 0.0, 27.162]], "symbols": ["Se", "Se", "Pd", "Pd", "Se", "Se", "Se", "Se", "Pd", "Pd", "Se", "Se", "Se", "Se", "Pd", "Pd", "Se", "Se", "Se", "Se", "Pd", "Pd", "Se", "Se", "Se", "Se", "Pd", "Pd", "Se", "Se", "S", "S", "S", "S", "S", "S", "S", "S", "S", "S", "S", "S", "S", "S", "S", "S", "Ti", "Ti", "Ti", "Ti", "Ti", "Ti", "Ti", "Ti", "Ti", "Ti", "Ti", "Ti", "Ti", "Ti", "Ti", "Ti", "S", "S", "S", "S", "S", "S", "S", "S", "S", "S", "S", "S", "S", "S", "S", "S", "S", "S", "S", "S", "S", "S", "S", "S", "S", "S", "S", "S", "S", "S", "S", "S", "Ti", "Ti", "Ti", "Ti", "Ti", "Ti", "Ti", "Ti", "Ti", "Ti", "Ti", "Ti", "Ti", "Ti", "Ti", "Ti", "S", "S", "S", "S", "S", "S", "S", "S", "S", "S", "S", "S", "S", "S", "S", "S"], "positions_A": [[-23.045, 0.286, 20.143], [-21.427, 3.204, 20.146], [-20.825, 0.971, 19.36], [-18.001, 3.883, 19.375], [-20.224, 4.57, 18.632], [-18.594, 1.64, 18.619], [-17.405, 0.272, 20.156], [-15.776, 3.194, 20.153], [-15.186, 0.958, 19.365], [-12.364, 3.89, 19.351], [-14.597, 4.558, 18.608], [-12.959, 1.636, 18.623], [-11.763, 0.275, 20.146], [-10.144, 3.214, 20.136], [-9.54, 0.978, 19.368], [-6.719, 3.898, 19.38], [-8.935, 4.589, 18.629], [-7.317, 1.662, 18.63], [-6.12, 0.288, 20.151], [-4.495, 3.196, 20.159], [-3.901, 0.963, 19.362], [-1.08, 3.881, 19.365], [-3.311, 4.555, 18.622], [-1.668, 1.628, 18.62], [-0.485, 0.267, 20.162], [1.141, 3.207, 20.15], [1.737, 0.97, 19.379], [4.558, 3.898, 19.366], [2.334, 4.58, 18.622], [3.956, 1.656, 18.634], [-1.761, 2.861, 15.584], [0.006, -0.08, 15.614], [-5.281, 2.842, 15.618], [-3.514, -0.061, 15.586], [-8.803, 2.836, 15.611], [-7.05, -0.089, 15.613], [-12.343, 2.861, 15.595], [-10.577, -0.078, 15.62], [-15.865, 2.844, 15.611], [-14.1, -0.068, 15.59], [-19.385, 2.849, 15.596], [-17.623, -0.081, 15.611], [-22.911, 2.85, 15.613], [-21.148, -0.066, 15.601], [-26.436, 2.838, 15.611], [-24.68, -0.084, 15.603], [-3.522, 1.899, 14.184], [-1.735, 4.824, 14.186], [-7.036, 1.881, 14.202], [-5.275, 4.802, 14.222], [-10.567, 1.884, 14.228], [-8.798, 4.808, 14.204], [-14.102, 1.899, 14.188], [-12.315, 4.82, 14.197], [-17.612, 1.885, 14.202], [-15.857, 4.806, 14.206], [-21.15, 1.892, 14.204], [-19.369, 4.821, 14.197], [-24.671, 1.889, 14.201], [-22.896, 4.809, 14.213], [0.02, 1.883, 14.216], [-26.431, 4.806, 14.199], [-1.751, 0.939, 12.806], [0.012, 3.849, 12.811], [-5.291, 0.925, 12.814], [-3.528, 3.863, 12.808], [-8.812, 0.925, 12.822], [-7.048, 3.847, 12.819], [-12.33, 0.937, 12.814], [-10.568, 3.849, 12.82], [-15.865, 0.928, 12.809], [-14.102, 3.86, 12.809], [-19.387, 0.933, 12.812], [-17.625, 3.851, 12.81], [-22.915, 0.929, 12.816], [-21.152, 3.857, 12.814], [-26.437, 0.926, 12.814], [-24.675, 3.85, 12.816], [-1.763, 2.923, 9.789], [0.0, 0.0, 9.789], [-5.289, 2.923, 9.789], [-3.526, 0.0, 9.789], [-8.815, 2.923, 9.789], [-7.052, 0.0, 9.789], [-12.341, 2.923, 9.789], [-10.578, 0.0, 9.789], [-15.867, 2.923, 9.789], [-14.104, 0.0, 9.789], [-19.393, 2.923, 9.789], [-17.63, 0.0, 9.789], [-22.919, 2.923, 9.789], [-21.156, 0.0, 9.789], [-26.445, 2.923, 9.789], [-24.682, 0.0, 9.789], [-3.526, 1.949, 8.394], [-1.763, 4.872, 8.394], [-7.052, 1.949, 8.394], [-5.289, 4.872, 8.394], [-10.578, 1.949, 8.394], [-8.815, 4.872, 8.394], [-14.104, 1.949, 8.394], [-12.341, 4.872, 8.394], [-17.63, 1.949, 8.394], [-15.867, 4.872, 8.394], [-21.156, 1.949, 8.394], [-19.393, 4.872, 8.394], [-24.682, 1.949, 8.394], [-22.919, 4.872, 8.394], [0.0, 1.949, 8.394], [-26.445, 4.872, 8.394], [-1.763, 0.974, 7.0], [0.0, 3.898, 7.0], [-5.289, 0.974, 7.0], [-3.526, 3.898, 7.0], [-8.815, 0.974, 7.0], [-7.052, 3.898, 7.0], [-12.341, 0.974, 7.0], [-10.578, 3.898, 7.0], [-15.867, 0.974, 7.0], [-14.104, 3.898, 7.0], [-19.393, 0.974, 7.0], [-17.63, 3.898, 7.0], [-22.919, 0.974, 7.0], [-21.156, 3.898, 7.0], [-26.445, 0.974, 7.0], [-24.682, 3.898, 7.0]]}, "structure_after_dft": {"cell_A": [[0.0, 5.847, 0.0], [-28.208, 0.0, 0.0], [0.0, 0.0, 27.162]], "symbols": ["Se", "Se", "Pd", "Pd", "Se", "Se", "Se", "Se", "Pd", "Pd", "Se", "Se", "Se", "Se", "Pd", "Pd", "Se", "Se", "Se", "Se", "Pd", "Pd", "Se", "Se", "Se", "Se", "Pd", "Pd", "Se", "Se", "S", "S", "S", "S", "S", "S", "S", "S", "S", "S", "S", "S", "S", "S", "S", "S", "Ti", "Ti", "Ti", "Ti", "Ti", "Ti", "Ti", "Ti", "Ti", "Ti", "Ti", "Ti", "Ti", "Ti", "Ti", "Ti", "S", "S", "S", "S", "S", "S", "S", "S", "S", "S", "S", "S", "S", "S", "S", "S", "S", "S", "S", "S", "S", "S", "S", "S", "S", "S", "S", "S", "S", "S", "S", "S", "Ti", "Ti", "Ti", "Ti", "Ti", "Ti", "Ti", "Ti", "Ti", "Ti", "Ti", "Ti", "Ti", "Ti", "Ti", "Ti", "S", "S", "S", "S", "S", "S", "S", "S", "S", "S", "S", "S", "S", "S", "S", "S"], "positions_A": [[-23.039, 0.225, 20.121], [-21.429, 3.142, 20.121], [-20.833, 0.919, 19.333], [-18.004, 3.834, 19.292], [-20.238, 4.528, 18.593], [-18.62, 1.602, 18.558], [-17.394, 0.211, 20.062], [-15.792, 3.129, 20.062], [-15.186, 0.907, 19.285], [-12.357, 3.838, 19.318], [-14.575, 4.517, 18.55], [-12.951, 1.596, 18.578], [-11.761, 0.214, 20.109], [-10.152, 3.151, 20.11], [-9.549, 0.926, 19.338], [-6.718, 3.847, 19.322], [-8.94, 4.545, 18.601], [-7.335, 1.621, 18.588], [-6.11, 0.225, 20.087], [-4.504, 3.131, 20.087], [-3.906, 0.909, 19.296], [-1.076, 3.829, 19.286], [-3.308, 4.512, 18.559], [-1.679, 1.588, 18.55], [-0.475, 0.205, 20.073], [1.129, 3.142, 20.074], [1.739, 0.918, 19.31], [4.57, 3.848, 19.342], [2.358, 4.537, 18.576], [3.968, 1.616, 18.603], [-1.764, 2.886, 15.552], [0.001, -0.048, 15.584], [-5.281, 2.876, 15.586], [-3.518, -0.037, 15.553], [-8.81, 2.863, 15.572], [-7.049, -0.062, 15.575], [-12.342, 2.885, 15.558], [-10.582, -0.046, 15.582], [-15.866, 2.872, 15.578], [-14.101, -0.042, 15.554], [-19.389, 2.876, 15.559], [-17.624, -0.055, 15.575], [-22.911, 2.879, 15.575], [-21.153, -0.041, 15.565], [-26.444, 2.864, 15.575], [-24.682, -0.055, 15.567], [-3.528, 1.925, 14.163], [-1.755, 4.849, 14.163], [-7.047, 1.912, 14.178], [-5.285, 4.835, 14.184], [-10.578, 1.912, 14.184], [-8.811, 4.836, 14.177], [-14.106, 1.922, 14.165], [-12.334, 4.845, 14.166], [-17.623, 1.912, 14.173], [-15.868, 4.835, 14.174], [-21.158, 1.918, 14.171], [-19.386, 4.842, 14.168], [-24.682, 1.915, 14.174], [-22.913, 4.838, 14.179], [0.004, 1.912, 14.181], [-26.446, 4.835, 14.175], [-1.754, 0.962, 12.782], [0.007, 3.878, 12.787], [-5.292, 0.954, 12.79], [-3.53, 3.884, 12.782], [-8.811, 0.95, 12.794], [-7.05, 3.872, 12.793], [-12.334, 0.959, 12.784], [-10.569, 3.877, 12.791], [-15.866, 0.954, 12.784], [-14.106, 3.883, 12.783], [-19.387, 0.957, 12.786], [-17.627, 3.876, 12.784], [-22.92, 0.955, 12.79], [-21.154, 3.881, 12.786], [-26.442, 0.95, 12.788], [-24.681, 3.876, 12.792], [-1.763, 2.923, 9.85], [0.0, 0.0, 9.85], [-5.289, 2.923, 9.85], [-3.526, 0.0, 9.85], [-8.815, 2.923, 9.85], [-7.052, 0.0, 9.85], [-12.341, 2.923, 9.85], [-10.578, 0.0, 9.85], [-15.867, 2.923, 9.85], [-14.104, 0.0, 9.85], [-19.393, 2.923, 9.85], [-17.63, 0.0, 9.85], [-22.919, 2.923, 9.85], [-21.156, 0.0, 9.85], [-26.445, 2.923, 9.85], [-24.682, 0.0, 9.85], [-3.526, 1.949, 8.46], [-1.763, 4.872, 8.46], [-7.052, 1.949, 8.46], [-5.289, 4.872, 8.46], [-10.578, 1.949, 8.46], [-8.815, 4.872, 8.46], [-14.104, 1.949, 8.46], [-12.341, 4.872, 8.46], [-17.63, 1.949, 8.46], [-15.867, 4.872, 8.46], [-21.156, 1.949, 8.46], [-19.393, 4.872, 8.46], [-24.682, 1.949, 8.46], [-22.919, 4.872, 8.46], [0.0, 1.949, 8.46], [-26.445, 4.872, 8.46], [-1.763, 0.974, 7.068], [0.0, 3.898, 7.068], [-5.289, 0.974, 7.068], [-3.526, 3.898, 7.068], [-8.815, 0.974, 7.068], [-7.052, 3.898, 7.068], [-12.341, 0.974, 7.068], [-10.578, 3.898, 7.068], [-15.867, 0.974, 7.068], [-14.104, 3.898, 7.068], [-19.393, 0.974, 7.068], [-17.63, 3.898, 7.068], [-22.919, 0.974, 7.068], [-21.156, 3.898, 7.068], [-26.445, 0.974, 7.068], [-24.682, 3.898, 7.068]]}}], "run_times": ["starting structure from the learned potential PET-MAD, 2 runs (78 to 126 atoms): 47 to 55 s each on 16 vCPUs (AMD EPYC).", "r²SCAN+rVV10 relaxation in our DFT code (78 atoms): 449 s on 16 vCPUs (AMD EPYC).", "r²SCAN+rVV10 single point in our DFT code, 2 runs (78 to 126 atoms): 148 to 206 s each on 60 vCPUs (AMD EPYC, Intel Xeon).", "r²SCAN+rVV10 single points on the whole and its two parts in our DFT code (78 atoms): 435 s on 16 vCPUs (Intel Xeon).", "r²SCAN+rVV10 relaxation in our DFT code (126 atoms): 1,276 s on 60 vCPUs (Intel Xeon).", "r²SCAN+rVV10 single points on the whole and its two parts in our DFT code (126 atoms): 274 s on 60 vCPUs (AMD EPYC)."]}